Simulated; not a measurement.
{"property": "formation energy and charge levels of a defect in a 2D semiconductor or insulator", "host": "monolayer HfS₂ (1T)", "formula": "HfS2", "defect": "an adatom of Ni", "symbol": "Ni_ad", "series": ["Adatoms on monolayer HfS₂, with what is put in changing", "Monolayers with Ni as an adatom, with the host changing"], "method": "Plane-wave PAW DFT in our DFT code, on a free-standing monolayer that repeats only in its plane, with no symmetry and no vibrations. r²SCAN+rVV10 made 98 rough relaxations in a cell of 36 sites at one k-point, from different sites, remade bonds, random moves and net spins, and from the lowest neutral shapes among 120 relaxations in the learned potential PET-MAD and in another. r²SCAN+rVV10 relaxed the lowest few at each charge in the main cell of 108 sites at Γ, and HSE06, which has no dispersion here, relaxed the lowest few of those, and each charge's shape at the next. r²SCAN+rVV10 also tried HSE06's lowest. rev-vdW-DF2 relaxed only r²SCAN+rVV10's lowest, or failing that HSE06's. Each of these three functionals has its own lattice, which is held. Forces were brought under 0.025 eV/Å. The charges from −2 to +2 were tried. The screened hybrid is a single point on HSE06's structure. It is r²SCAN with a share of exact exchange that follows the sheet's calculated screening, from 10% at short range to 100% at long range. Spin–orbit coupling is only in the values that name it, which are single points with any moment along the normal. Each listed charge's lowest state in the main cell was tested by our DFT code's search for lower electronic states. A charged cell is corrected to a lone defect by our own form of the dielectric-slab correction (after Komsa and others, Phys. Rev. X 4, 031044), with r²SCAN+rVV10's static polarisabilities and the far atoms' potentials.", "lab_check_and_known_error": "This kind missed its lab check for levels, sites and ionisation energies, and passed it for the type of doping. The levels were measured by tunnelling in Mo and W dichalcogenides on substrates, while these sheets are free, and are themselves uncertain by 0.1 to 0.35 eV. With spin–orbit shifts added, HSE06's one-electron levels missed 21 measured depths by 0.30 eV on average (14% of the gap, against a mark of 10%), mostly by being shallower, and ordered 87% of clearly different pairs rightly. Its charge transition levels missed 12 by 0.29 eV (15%), the screened hybrid's by 0.27 (14%), and both ordered only 55% rightly. HSE06 had the measured type of doping in 24 of 26 cases, and the site, shape or spin in 10 of 14, some of them measured on thicker crystals, and two hosts' ionisation energies missed by 3% on average. Before doubtful measurements were set aside those were 25 of 29, 10 of 15 and, for three hosts, 6%. No formation energy was checked against a measurement. In r²SCAN+rVV10, and mostly in Mo and W dichalcogenides, a cell about twice as large moved formation energies and levels by 0.02 eV on average (under 1% of the mean energy or gap), though a shallow carrier's can move by 0.2. In that functional VASP repeated 49 formation energies to 0.02 eV on average (0.7% of their mean size), and 99 levels to under 0.01 eV (0.3% of the gap). In 59 cases from across this kind, a search with three times the starts found an HSE06 state that was over 0.1 eV lower (4% of a typical gap) at 10 of 195 charges, by up to 0.85 eV, though at none in a Mo or W dichalcogenide.", "definitions": "A defect counts as named while its guests stay near their sites and no other atom leaves its own by most of a bond. Other defects of the same atoms, such as swaps, weren't searched in full. Charge transition levels are thermodynamic, between the lowest shapes and spins found at each charge, and include the weakly screened energy of charging a sheet in vacuum. Of the band gaps, only the screened hybrid's and G₀W₀'s have that energy too, so a level just beyond another method's edge (a negative depth) can be inside a free sheet's gap. The screened hybrid's depths can be a few tenths of an eV too large, as its gap is mostly wider than G₀W₀'s and lacks spin–orbit coupling. A substrate or a dielectric would narrow the gap, and make donors and acceptors shallower. A carrier spreads over the cell if its mean weight on the outer half of the atoms is over 60% of that on all. A charge that is only such a carrier isn't counted, and a method that doesn't hold a charge has no value for its levels. A defect that is positive at mid-gap acts as a donor, and one that is negative as an acceptor, while a neutral one may still be a deep trap. There two charges are given where a level lies within 0.1 eV, and a neutral defect's spread carrier counts as given up. The screening length is 2π times the in-plane polarisability. One-electron levels are Kohn–Sham eigenvalues above that method's valence band, aligned by the far atoms with no charge correction. They're among the ten bands on either side of the last filled one, less those that spread over the cell. Without spin or spin–orbit coupling each holds two electrons. HSE06's solid reservoirs have r²SCAN+rVV10's cells, which are scaled to its own minimum unless they hold layers, chains or molecules. In a limit that is rich in one of the host's elements, the monolayer sets the other's, and no further compound is considered. A method in which the monolayer is unstable against its elements has no such limits. Heights count from the bent sheet, and nearest atoms are in Å from the defect's middle, with z along the normal. Moments are Hirshfeld's. A small v is a vacancy.", "notes": ["The functionals differ over magnetic metals, and HSE06 suits them least, so formation energies from metallic Ni are less sure, though the levels don't rest on that. In HSE06, r²SCAN+rVV10 and rev-vdW-DF2 that metal has 0.9, 0.7 and 0.6 μB, and a cohesion of 3.4, 4.8 and 4.9 eV an atom.", "Ni_ad(+2) is counted, in r²SCAN+rVV10 and the runs that start from it, with another shape. There: One Ni lies 0.75 Å beyond the sheet's outer plane of atoms, in line with a site of S on the sheet's far side along the normal, with 3 S at 2.19 Å and 3 Hf at 3.15 Å.", "Ni_ad(+2) ended with another shape in rev-vdW-DF2 than it started with.", "At the charge -2, HSE06 didn't hold a further electron at the defect.", "In HSE06 the charge +2 is stable over less than 0.15 eV, which is within the method's error."], "host_values": {"lattice_constants_Å": {"HSE06": [3.649], "r²SCAN+rVV10": [3.633], "rev-vdW-DF2": [3.629]}, "bonds_in_HSE06_Å": {"Hf–S": [2.55]}, "band_gap_eV": {"HSE06": 2.18, "screened hybrid": 3.05, "r²SCAN+rVV10": 1.63, "rev-vdW-DF2": 1.22, "r²SCAN+rVV10 with spin–orbit coupling": 1.56, "G₀W₀ from r²SCAN, on HSE06's structure": 3.04}, "valence_band_from_the_vacuum_eV": {"HSE06": -7.06, "screened hybrid": -7.5, "r²SCAN+rVV10": -6.71, "rev-vdW-DF2": -6.52, "r²SCAN+rVV10 with spin–orbit coupling": -6.64}, "static_screening_length_in_r²SCAN+rVV10_Å": 101.8, "carriers_trapped_by_the_perfect_sheet": {"about": "In the same cells and methods, the sheet with no defect was searched for a pair of holes or of electrons that traps itself, from joined atoms and broken bonds, and in HSE06 for a single carrier, from a few distortions. A positive depth means that they are lower trapped than in the band, and a negative one that the state is metastable. No barrier to trapping was calculated, and none of this was checked against a measurement.", "states": [{"carriers": "two holes", "structure_in_HSE06": "Of the host's atoms, these have drawn together: S–S from 3.65 to 2.09 Å. Of the host's atoms, these have drawn apart: Hf–S from 2.55 to 3.66 Å (×2). The sheet bends by 0.2 Å across the cell.", "transition": "(+2/0)", "above_the_valence_band_eV": {"HSE06": -0.27, "screened hybrid": 0.06, "r²SCAN+rVV10": -0.7}}]}, "formation_energy_eV_per_formula_unit": {"HSE06": -5.32, "r²SCAN+rVV10": -5.21, "rev-vdW-DF2": -4.72}}, "formation_energy_when_neutral_eV": {"from fcc Ni": {"HSE06": 0.45, "r²SCAN+rVV10": 0.62, "rev-vdW-DF2": 0.43}}, "energy_released_as_the_free_neutral_atom_joins_the_sheet_eV": {"HSE06": 2.91, "r²SCAN+rVV10": 4.22, "rev-vdW-DF2": 4.45}, "charge_with_the_Fermi_level_at_mid_gap": {"HSE06": "+1", "screened hybrid": "+1 or 0", "r²SCAN+rVV10": "0", "rev-vdW-DF2": "0"}, "charges_stable_within_the_gap": {"HSE06": [2, 1, 0], "screened hybrid": [2, 1, 0, -1]}, "charge_transition_levels": [{"transition": "(+2/+1)", "caution": "Some of these results are doubtful; see the notes after them.", "from_the_vacuum_eV": {"HSE06": -6.92, "screened hybrid": -6.9, "r²SCAN+rVV10": -6.92, "rev-vdW-DF2": -6.86, "r²SCAN+rVV10 with spin–orbit coupling": -6.92}, "above_the_valence_band_eV": {"HSE06": 0.13, "screened hybrid": 0.6, "r²SCAN+rVV10": -0.21, "rev-vdW-DF2": -0.35, "r²SCAN+rVV10 with spin–orbit coupling": -0.28}, "below_the_conduction_band_eV": {"HSE06": 2.05, "screened hybrid": 2.46, "r²SCAN+rVV10": 1.84, "rev-vdW-DF2": 1.57, "r²SCAN+rVV10 with spin–orbit coupling": 1.84}, "notes_on_the_results": {"caution": ["At the charge +2, r²SCAN+rVV10 has another shape or spin than HSE06, and rev-vdW-DF2 starts from that."]}}, {"transition": "(+1/0)", "from_the_vacuum_eV": {"HSE06": -5.72, "screened hybrid": -6.02, "r²SCAN+rVV10": -6.26, "rev-vdW-DF2": -6.44, "r²SCAN+rVV10 with spin–orbit coupling": -6.25}, "above_the_valence_band_eV": {"HSE06": 1.34, "screened hybrid": 1.48, "r²SCAN+rVV10": 0.45, "rev-vdW-DF2": 0.08, "r²SCAN+rVV10 with spin–orbit coupling": 0.39}, "below_the_conduction_band_eV": {"HSE06": 0.85, "screened hybrid": 1.58, "r²SCAN+rVV10": 1.18, "rev-vdW-DF2": 1.14, "r²SCAN+rVV10 with spin–orbit coupling": 1.18}}, {"transition": "(0/-1)", "caution": "Some of these results are doubtful; see the notes after them.", "from_the_vacuum_eV": {"HSE06": -4.78, "screened hybrid": -4.76}, "above_the_valence_band_eV": {"HSE06": 2.28, "screened hybrid": 2.74}, "below_the_conduction_band_eV": {"HSE06": -0.1, "screened hybrid": 0.32}, "notes_on_the_results": {"caution": ["The defect overlaps its images, so this value depends on the cell's size."]}}], "agreement_of_the_methods": "HSE06, r²SCAN+rVV10 and rev-vdW-DF2 agree on the sign of the formation energy from the elements, and span 0.19 eV, or 31% of the largest. HSE06, screened hybrid, r²SCAN+rVV10 and rev-vdW-DF2 disagree on its charge at mid-gap, though a level lies close to there. From the vacuum, the 4 functionals' (+2/+1) levels span 0.06 eV, or 3% of HSE06's gap. From the vacuum, the 4 functionals' (+1/0) levels span 0.72 eV, or 33% of HSE06's gap. From the vacuum, the 2 functionals' (0/-1) levels span 0.02 eV, or 1% of HSE06's gap.", "states": [{"charge": 2, "method": "HSE06", "net_spin_μB": 2, "structure": "One Ni lies 1.03 Å beyond the sheet's outer plane of atoms, in line with a site of Hf along the normal, with 3 S at 2.24 Å and 1 Hf at 2.88 Å. The sheet bends by 0.2 Å across the cell.", "largest_moments_μB": ["Ni 1.58", "S 0.09", "S 0.09", "S 0.09"], "Bader_charges_e": ["Ni +0.92"], "one_electron_levels_in_the_gap_eV": {"HSE06": ["1.63 (×2): down, empty, 69% on Ni, 23% on S, 8% on Hf"], "r²SCAN+rVV10 with spin–orbit coupling": ["0.52 (×2): empty"]}, "charge_correction_eV": 2.08, "nearest_atoms": ["Ni 0.00 0.00 2.27", "S 1.72 -0.99 1.23", "S 0.00 1.99 1.23", "S -1.72 -0.99 1.23", "Hf 0.00 0.00 -0.61"], "next_states_found": [{"higher_by_eV": {"HSE06": 0.04}, "net_spin_μB": 2, "structure": "One Ni lies 0.97 Å beyond the sheet's outer plane of atoms, in line with a site of S on the sheet's far side along the normal, with 3 S at 2.24 Å and 3 Hf at 3.35 Å. The sheet bends by 0.2 Å across the cell."}]}, {"charge": 1, "method": "HSE06", "net_spin_μB": 1, "structure": "One Ni lies 0.65 Å beyond the sheet's outer plane of atoms, in line with a site of S on the sheet's far side along the normal, with 3 S at 2.23 (×2) and 2.25 Å and 3 Hf at 2.94 and 3.04 (×2) Å.", "largest_moments_μB": ["Ni 0.94"], "Bader_charges_e": ["Ni +0.55"], "one_electron_levels_in_the_gap_eV": {"HSE06": [], "r²SCAN+rVV10 with spin–orbit coupling": ["0.18: filled", "0.86: empty"]}, "charge_correction_eV": 0.52, "nearest_atoms": ["Ni 0.00 0.00 2.07", "S 1.82 1.13 1.48", "S -0.07 -2.15 1.48", "S -1.88 1.08 1.47", "Hf 1.80 -1.04 -0.02", "Hf -0.04 2.17 -0.05", "Hf -1.91 -1.06 -0.05", "S -0.04 0.02 -1.42"], "next_states_found": [{"higher_by_eV": {"HSE06": 0.11}, "net_spin_μB": 1, "structure": "One Ni lies 0.92 Å beyond the sheet's outer plane of atoms, in line with a site of Hf along the normal, with 3 S at 2.27 Å and 1 Hf at 2.62 Å."}]}, {"charge": 0, "method": "HSE06", "net_spin_μB": 0, "structure": "One Ni lies 0.36 Å beyond the sheet's outer plane of atoms, in line with a site of S on the sheet's far side along the normal, with 3 S at 2.17 Å and 3 Hf at 2.77 Å.", "Bader_charges_e": ["Ni +0.16"], "one_electron_levels_in_the_gap_eV": {"HSE06": ["0.29 (×2): filled, 56% on S, 34% on Ni, 10% on Hf"], "r²SCAN+rVV10 with spin–orbit coupling": ["0.35 (×4): filled"]}, "nearest_atoms": ["Ni 0.00 0.00 1.79", "S -1.86 1.07 1.47", "S 0.00 -2.15 1.47", "S 1.86 1.08 1.48", "Hf 1.82 -1.05 0.00", "Hf 0.00 2.10 0.00", "Hf -1.82 -1.05 -0.01", "S 0.00 0.00 -1.48"], "next_states_found": [{"higher_by_eV": {"HSE06": 0.56}, "net_spin_μB": 2, "structure": "One Ni lies 0.60 Å beyond the sheet's outer plane of atoms, in line with a site of S on the sheet's far side along the normal, with 3 S at 2.22 (×2) and 2.25 Å and 3 Hf at 2.92 and 3.00 (×2) Å."}]}, {"charge": -1, "method": "HSE06", "net_spin_μB": 1, "structure": "One Ni lies 0.32 Å beyond the sheet's outer plane of atoms, in line with a site of S on the sheet's far side along the normal, with 3 S at 2.17 Å and 3 Hf at 2.74 Å.", "largest_moments_μB": ["Hf 0.05", "Hf 0.05", "Hf 0.05"], "Bader_charges_e": ["Ni +0.12"], "one_electron_levels_in_the_gap_eV": {"HSE06": ["0.29 (×2): up, filled, 56% on S, 34% on Ni, 11% on Hf", "2.00: up, filled, 55% on Hf, 41% on S", "0.29 (×2): down, filled, 56% on S, 34% on Ni, 10% on Hf"]}, "charge_correction_eV": 0.44, "nearest_atoms": ["Ni 0.00 0.00 1.76", "S 1.87 1.08 1.49", "S 0.00 -2.16 1.49", "S -1.87 1.08 1.49", "Hf 1.82 -1.05 0.00", "Hf 0.00 2.10 0.00", "Hf -1.82 -1.05 0.00", "S 0.00 0.00 -1.49"]}], "lowest_neutral_shapes_of_the_search": [{"method": "r²SCAN+rVV10, roughly, in the small cell", "above_the_lowest_eV": 0.0, "net_spin_μB": 0, "structure": "One Ni lies 0.35 Å beyond the sheet's outer plane of atoms, in line with a site of S on the sheet's far side along the normal, with 3 S at 2.16 Å and 3 Hf at 2.76 Å."}, {"method": "r²SCAN+rVV10, roughly, in the small cell", "above_the_lowest_eV": 0.66, "net_spin_μB": 0, "structure": "One Ni lies 0.61 Å beyond the sheet's outer plane of atoms, in line with a site of Hf along the normal, with 3 S at 2.18 Å and 1 Hf at 2.37 Å."}], "run_times": ["r²SCAN+rVV10 single point in our DFT code (36 atoms): 14 s on 4 vCPUs (AMD EPYC).", "r²SCAN+rVV10 rough relaxations of the search, up to eight in turn, in our DFT code, 19 runs (37 atoms): 71 to 5,315 s each on 4 vCPUs (AMD EPYC, Intel Xeon).", "relaxations with a learned potential, and not DFT (37 atoms): 6 s on one shared H100.", "relaxations with the learned potential PET-MAD, and not DFT (37 atoms): 93 s on 16 vCPUs (AMD EPYC).", "r²SCAN+rVV10 single point in our DFT code, 5 runs (108 to 109 atoms): 43 to 186 s each on 16 vCPUs (AMD EPYC).", "r²SCAN+rVV10 relaxation in our DFT code, 8 runs (109 atoms): 93 to 323 s each on 16 vCPUs (AMD EPYC, Intel Xeon).", "HSE06 single point in our DFT code (108 atoms): 17 s on one H200.", "HSE06 relaxation in our DFT code, 9 runs (109 atoms): 18 to 41 s each on one H200.", "HSE06 relaxation in our DFT code (109 atoms): 14 s on one H100.", "HSE06 relaxation in our DFT code (109 atoms): 709 s on 16 vCPUs (Intel Xeon).", "HSE06 search for a lower electronic state in our DFT code, 4 runs (109 atoms): 40 to 88 s each on one H200.", "HSE06 search for a lower electronic state in our DFT code (109 atoms): 1,868 s on 16 vCPUs (AMD EPYC).", "r²SCAN+rVV10 search for a lower electronic state in our DFT code, 4 runs (109 atoms): 344 to 827 s each on 16 vCPUs (AMD EPYC, Intel Xeon).", "screened hybrid single point in our DFT code (108 atoms): 38 s on one H200.", "screened hybrid single point with a search for a lower electronic state in our DFT code, 4 runs (109 atoms): 54 to 179 s each on one H200.", "rev-vdW-DF2 single point in our DFT code (108 atoms): 30 s on 16 vCPUs (AMD EPYC).", "rev-vdW-DF2 relaxation with a search for a lower electronic state in our DFT code, 4 runs (109 atoms): 76 to 329 s each on 16 vCPUs (AMD EPYC).", "r²SCAN+rVV10 spin–orbit single point in our DFT code (108 atoms): 22 s on one H100.", "r²SCAN+rVV10 spin–orbit single point with a search for a lower electronic state in our DFT code, 3 runs (109 atoms): 20 to 75 s each on one H200."]}